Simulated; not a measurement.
{"formula": "Sr2Pt2Ag", "space_group": "C2/c", "property": "Bader charges", "method": {"name": "r²SCAN, with Bader's analysis of the density", "program": "our DFT code", "known_error": "In our tests on over 100 crystals, our DFT code's and VASP's mean charges of an element differed by 0.01 e in the median, and by about 0.3 e at most, in perchlorates, where our DFT code's match a calculation with all the electrons."}, "notes": ["A Bader charge is not an oxidation state: in a salt it's usually smaller, and in an alloy it also counts how the atoms share the space.", "Our own script averages the atoms' charges, and gives any maximum of the density on a bond between two like atoms of a non-metal or metalloid to those atoms.", "Electrons between the atoms, as in an electride, count as an atom's unless the density has a maximum there.", "The values leave out spin–orbit coupling."], "caution": "The crystal's structure or ground state is in some doubt; see the notes after the results.", "structure": {"cell": {"a": 10.042, "b": 5.794, "c": 8.524, "beta": 104.37}, "sites": [["Sr", "8f", 0.1499, 0.1446, 0.1511], ["Pt", "8f", 0.1346, 0.3616, 0.5048], ["Ag", "4e", 0, 0.6472, 0.25]], "relaxed_in": "r²SCAN", "starting_structure": "a calculated one, made by putting other elements into a structure from the Materials Project or the Crystallography Open Database and relaxing it with the learned potential PET-OMat"}, "values": {"mean_charges_e": {"Sr": 1.36, "Pt": -1.15, "Ag": -0.41}, "mean_basin_volumes_Å3": {"Sr": 19.0, "Pt": 28.5, "Ag": 25.1}}, "ground_state": {"method": "r²SCAN", "program": "our DFT code", "energy_above_hull_meV_per_atom": 21, "magnetic_order": "none"}, "notes_on_the_results": {"notes": ["The remaining notes are on the crystal's structure and ground state.", "The crystal lies 21 meV per atom above another structure of this formula, one from Alexandria in space group Immm."]}, "run_times": {"this_property": ["Our DFT code, r²SCAN single point with Bader charges (10 atoms, 405 k-points): 16 s on 16 vCPUs (AMD EPYC)."]}}